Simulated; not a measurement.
{"film": "amorphous In–Ga–Zn oxide (In:Ga:Zn = 1:1:4)", "defect": "one added F", "series": "Added F atoms in amorphous In–Ga–Zn oxide (In:Ga:Zn = 1:1:4), from site to site", "method": "Plane-wave PAW DFT in our DFT code, at the one k-point (¼, ¼, ¼) and at the film's own fixed lattice. r²SCAN found the structures, with the middle of a smooth cutoff at 330 eV in the searches and then at 540 eV. HSE06, DD-PBE0 and HISS are single points at those structures, at 510 eV. DD-PBE0 has 1/ε∞ = 0.272 of exact exchange, by the film's calculated ε∞, and HISS is a double range-separated hybrid. An even number of electrons was relaxed without spin, and then tested for a lower magnetic state in r²SCAN, but not in the hybrids. \"HSE06, relaxed\" is no single point, but has each structure converged again in HSE06. At each charge DFT relaxed starting structures about the site. Where a first round of those gave a form of the wanted sort, with an even number of electrons, a learned potential proposed more. The lowest form of that sort was taken, which needn't be the lowest in the cell. Where hops were searched, it then settled, step by step, into any lower minimum that it reaches with its charge kept, either over less than 0.2 eV or, if that minimum is no hop away, by a way no higher than its lowest hop. The film wasn't annealed about it. Only the ion F⁻ was searched, between the film's atoms or in the place of an O that it pushes out. The first starts lay within about 3.5 Å of the chosen O, and were followed wherever they relaxed to. A formation energy has the Fermi level at the same method's conduction edge, counts F from ½F₂ at rest, and has Kumagai and Oba's correction for a charge's images. The edges are from a 2×2×2 mesh through Γ. Electrons that spread over more than a quarter of the atoms are the band's, and give no value. Atoms' charges and spins, lengths and harmonic wavenumbers are r²SCAN's, the last with all but the defect's own atoms held. A free energy adds the ideal gases, those atoms' modes and an O₂'s spin states, less the chosen O's three modes for each O of the film that those atoms include or replace, and no other change in the film's vibrations or edges. To see whether the glass itself had relaxed, each of r²SCAN's forms was undone and relaxed, which can miss a gain. A form one hop away wasn't, and may include one. It's the end of a hop that was recorded, and others may end lower. In, Ga and Zn count as bonded to O, F or N within 2.65, 2.35 and 2.5 Å, and to Cl within 0.35 more. Two anions are bonded within 2.1 Å, or 2.3 with Cl. A metal's count of O leaves out an added O₂. Its bond to O is broken or made if it passes that length by 0.15 Å on both sides. Coordinates are in Å from the middle of the defect's anions, or from the O that has most of a lone hole, as are a form's distances to the chosen site and to other forms. The film's change leaves out any atom that is added or taken out, with its bonds.", "film's_making": "The film is modelled by 6 cubic, periodic and stoichiometric cells of 156 atoms, with no surface and no hydrogen of their own. A learned potential cooled each from a melt, at 10 K/ps from 1,900 to 700 K, at no pressure. 2 more of this film's cells were dropped for beginning to crystallise. r²SCAN relaxed the cells to zero pressure, though a cube keeps a shear stress of about 1 GPa, and aged them: it put a vacancy (neutral, and +2) or a proton at each O, or a hydride beside each metal atom, relaxed, undid that and relaxed again, and kept any form that was over 0.04 eV lower with no O–O or metal–metal bond. A wider search can still find lower ones. A sputtered or ALD film isn't made so, and its structure may differ.", "known_errors": "At 30 sites of ten such defects in three compositions, r²SCAN's search was repeated with up to twice the starts and other random shakes. Of their 55 forms, 51 kept their energy within 0.05 eV. The other four differed by 0.3 to 0.5 eV (20 to 35% of r²SCAN's mean gap), two each way, so a search can miss a lower form. In cells four times as large, relaxed again in r²SCAN at the lower cutoff and with no new search, 55 formation energies moved by 0.13 eV, and 39 levels by 0.12 (root mean squares; both about 9% of that gap). Those of charged added O, of two holes and of two trapped electrons moved by up to 0.5. At the same structures, 16 r²SCAN levels differed in VASP by 0.04 eV, and 47 formation energies by 0.08 (root mean squares; 3 and 6% of that gap).", "lab_check": "No energy or level of this defect in an amorphous film was compared with a measurement, so those and their trends with composition are unchecked. In crystals, the enthalpies of making ZnF₂ and GaF₃ from their metals' oxides and F₂, with O₂ given off, were compared with measured ones, at 298 K and with r²SCAN's harmonic modes. HSE06's were 2.5% off (0.05 eV for each F; a root mean square), within our bar of 0.2 eV, r²SCAN's and DD-PBE0's 3%, and HISS's 6%. HSE06's gap of amorphous InGaZnO₄ is 21% under measured ones, and DD-PBE0's and HISS's are 8 to 9% over.", "cell": {"atoms": "In12 Ga12 Zn48 O84", "side_Å": 12.51, "film's_density_g/cm³": 5.7}, "site": "cell 6, site 118, an O that was chosen at random, apart from its cell's others", "cell's_gap_eV": {"r²SCAN": 1.17, "HSE06": 2.35, "DD-PBE0": 3.26, "HISS": 3.24, "HSE06, relaxed": 2.42}, "calculated_static_permittivity_in_the_correction": 12.2, "charges": [{"charge": "−1", "starting_structures": "45", "it_is": "a fluoride ion", "its_anions": [{"atom": "F", "its_metals_(and_how_many_O_each_has)": "Ga at 2.05 Å (4 O), In at 2.22 Å (5 O)", "Bader_charge_e": -0.81}], "from_the_chosen_site_Å": 4.45, "film's_change": {"furthest_move": "Zn by 0.99 Å", "move_over_0.5_Å": "2 Zn and 1 O", "bonds_broken": "1 Zn–O", "bonds_made": "1 Zn–O"}, "atoms_within_3.5_Å_xyz": "F 0.00 0.00 0.00; Ga -1.18 0.07 1.68; In 1.46 1.54 0.63; O -0.08 1.53 2.07; O -0.64 -1.71 1.97; O 2.32 -0.39 1.43; Ga 1.19 -1.86 1.77; O 0.71 2.45 -1.28; O -2.75 0.00 0.75; O 0.47 -1.18 -2.66; Zn 1.25 -2.38 -1.43; Zn -0.91 1.89 -2.26; Zn -3.17 -0.11 -1.07; O -2.12 0.23 -2.61", "its_own_atoms'_wavenumbers_cm⁻¹": [331, 293, 182], "formation_energy_eV": {"r²SCAN": -3.13, "HSE06": -3.17, "DD-PBE0": -3.61, "HISS": -3.89, "HSE06, relaxed": -3.2}, "of_which_the_images'_correction_in_r²SCAN_eV": 0.14, "to_add_for_a_free_energy_eV": {"against": "1 bar of F₂", "100 °C": 0.32}}], "notes": ["At charge −1, the film doesn't go back once the defect is undone, but in r²SCAN stays 0.07 eV over where it began."], "note_on_the_runs": "A run of rough relaxations has up to four, with the time of all and the steps of the longest.", "run_times": ["rough r²SCAN relaxations of a search, in our DFT code, 14 runs (156 to 157 atoms): 109 to 1,762 s each on 4 vCPUs (AMD EPYC, Intel Xeon).", "relaxations with a learned potential, and not DFT (157 atoms): 7 s on one shared H100.", "r²SCAN relaxation and single point, in our DFT code, 2 runs (156 to 157 atoms): 225 to 334 s each on 8 vCPUs (Intel Xeon).", "single points in HSE06, DD-PBE0, HISS, with the search for lower states, in our DFT code (157 atoms): 47 s on one H100.", "HSE06 relaxation and single point, in our DFT code (157 atoms): 24 s on one H100.", "r²SCAN force constants by finite differences, in our DFT code, 2 runs (156 to 157 atoms): 232 to 248 s each on 8 vCPUs (AMD EPYC, Intel Xeon).", "the molecule F₂ in each method, with its modes, in our DFT code (2 atoms): 183 s on 8 vCPUs (AMD EPYC).", "r²SCAN relaxation and single point, in our DFT code (156 atoms): 14 s on one H200.", "single points in HSE06, DD-PBE0, HISS, with the search for lower states, in our DFT code (156 atoms): 43 s on one H200.", "HSE06 relaxation and single point, in our DFT code (156 atoms): 23 s on one H200.", "single points in r²SCAN, HSE06, DD-PBE0, HISS, with the search for lower states, in our DFT code (156 atoms): 92 s on one H200.", "single points in HSE06, with the search for lower states, in our DFT code (156 atoms): 33 s on one H200."]}